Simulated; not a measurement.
{"formula": "RhSbS", "space_group": "Pbca", "property": "electric field gradients and quadrupole couplings", "method": {"name": "r²SCAN", "program": "dft", "known_error": "In our tests on 74 crystals, 83 quadrupole couplings of various elements lay typically 10% from the measured ones, and within 25% four times in five, though small ones can be far off."}, "notes": ["The gradients are for atoms at rest. Vzz is the tensor's principal value of largest size. A coupling is the size of eQVzz/h, for the isotope's tabulated quadrupole moment Q (Stone, IAEA, INDC(NDS)-0833, 2021).", "Spin–orbit coupling is left out, which can move the gradients at and beside Sb. In our tests it moved some heavy elements' by next to nothing, and Bi's in Bi₂Se₃ by over half."], "caution": "The crystal's structure or ground state is in some doubt; see the notes after the results.", "structure": {"cell": {"a": 6.073, "b": 6.154, "c": 12.158}, "sites": [["Rh", "8c", 0.0078, 0.1707, 0.1204], ["Sb", "8c", 0.1155, 0.0574, 0.3205], ["S", "8c", 0.1254, 0.6953, 0.5684]], "relaxed_in": "r²SCAN", "starting_structure": "a guess, made by putting other elements into another crystal's structure, and relaxing or resizing it with learned potentials"}, "values": {"sites": {"Rh": {"Vzz_1e21_V_per_m2": -3.37, "asymmetry": 0.31}, "Sb": {"Vzz_1e21_V_per_m2": 36.6, "asymmetry": 0.1, "Vzz_axis": "towards a neighbouring S", "isotope": "121Sb", "quadrupole_coupling_size_MHz": 481, "highest_NQR_line_MHz": 144}, "S": {"Vzz_1e21_V_per_m2": 5.6, "asymmetry": 0.56, "isotope": "33S", "quadrupole_coupling_size_MHz": 9.39, "highest_NQR_line_MHz": 4.93}}}, "ground_state": {"method": "r²SCAN", "program": "dft", "energy_above_hull_meV_per_atom": 7, "magnetic_order": "none"}, "notes_on_the_results": {"notes": ["Among the atoms of Sb, Vzz lies along 4 different directions.", "By Löwdin's projections, Sb's p orbital along the axis of Vzz holds 0.77 electrons, and the two across it 1.13 each on average. These counts move charge from anions to cations, so they compare only between sites with like neighbours, and to about 0.03 electron. In our tests such counts followed large changes of a gradient, but not always those of about 10%.", "The remaining notes are on the crystal's structure and ground state.", "The crystal lies 7 meV per atom above another structure of this formula, one from the Materials Project in space group P2_13.", "Without spin–orbit coupling, a narrow gap in r²SCAN of a compound of Sb, Te, Hg or Tl can be too wide as well as too narrow."]}, "run_times": {"this_property": ["r²SCAN single point with electric field gradients (24 atoms, 100 k-points): 19 s on 16 vCPUs (Intel Xeon).", "r²SCAN single point (24 atoms, 100 k-points): 28 s on 16 vCPUs (Intel Xeon).", "Together these used 13 vCPU-minutes."]}}